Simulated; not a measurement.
{"formula": "Rh2O3", "space_group": "R-3c", "property": "each d shell's own U and V, and the gap and moments with them", "method": {"name": "linear response for U and V in r²SCAN, starting from the crystal as relaxed in r²SCAN", "program": "dft", "settings": {"element": "Rh"}, "run_in": "r²SCAN+U+V", "as_run": ["The DFT code calculated U and V by linear response in r²SCAN, without spin and with no atom moved, and repeated that until they were self-consistent."], "by_quantity": ["band gap: r²SCAN with its own U and V"], "in_general": "U, the repulsion within a d shell, and V, that with the ligands' p shells, come from their occupations' response to shifted levels, self-consistently in r²SCAN, on the ground state's structure and magnetic order. A U belongs to its functional and orbitals, here the 2+ ions'. Gaps missed measured ones by 0.4 eV on average in chlorides, bromides and chalcogenides, and 1 in oxides. MnF₂'s is over 3 eV too narrow. The DFT code calculates the states, their responses and each U and V. Our own scripts take means, gaps and orbitals' shares from its outputs, and the middle of any V that it gives only as a range.", "caveats": ["U and V are calculated, but the orbitals on which they act were chosen here partly for giving gaps nearer to some measured ones, perhaps including this crystal's."]}, "notes": ["The DFT code calculated U and V by linear response in r²SCAN, without spin and with no atom moved, and repeated that until they were self-consistent."], "values": {"mean_U_by_linear_response_in_r²SCAN_in_eV": 6.02, "mean_V_to_the_ligands_by_linear_response_in_r²SCAN_in_eV": 1.17, "band_gap_by_r²SCAN+U+V_in_eV": 3.47, "band_gap_by_r²SCAN+U_with_its_own_U_and_no_V_in_eV": 3.36, "largest_moment_of_an_atom_by_r²SCAN+U+V_in_μB": 0}, "structure": {"cell": {"a": 5.139, "c": 13.879}, "sites": [["Rh", "12c", 0, 0, 0.151], ["O", "18e", 0.2998, 0, 0.25]], "relaxed_in": "r²SCAN", "starting_structure": "a calculated one from the Materials Project"}, "notes_on_the_results": {"notes": ["U: Rh 6.02 eV. V: Rh–O 1.24 eV at 2.03 Å and 1.10 eV at 2.06 Å.", "Raising the d levels of one Rh atom drives electrons out of its shell at 0.212 per eV with the potential held, and at 0.101 once the other electrons have responded. U is roughly the difference of those two rates' reciprocals.", "Occupations of the natural d orbitals, out of 1: Rh, 7.34 electrons, 0.99 × 3, 0.35 × 2 of each spin.", "Band gap: U and V give 3.47 eV, the same U alone gives 3.36 eV, and plain r²SCAN gives 0.98 eV.", "Within 0.3 eV of the k-mesh's band edges, the valence band is 60% O p and 38% Rh d, and the conduction band 79% Rh d and 11% O p. Here d is counted on the 2+ ions' orbitals. So large a U sinks the filled d levels too far: the top came out mostly O p even in oxides whose real top is a 3d shell's, such as LiCoO₂, so this can't show whether the real top is d or p."]}, "run_times": {"this_calculation": ["r²SCAN+U+V self-consistent Hubbard parameters by DFPT with ground states and bands (10 atoms, 3×3×3 k-mesh, 9-point q-mesh): 2.0 min on 16 vCPUs (Intel Xeon)."]}}